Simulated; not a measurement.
{"formula": "NaCa2MoF8", "space_group": "Cmmm", "property": "refractive index and optical absorption", "method": {"name": "r²SCAN+U by independent particles, moved to HSE06's gap, without excitons, local fields, phonons or spin–orbit coupling", "program": "dft", "known_error": "We have no test on magnets, and in our tests on 54 other crystals with direct gaps over 1.2 eV, it missed the refractive index measured below the gap by 3% on average."}, "notes": ["In a magnet one shift for all transitions is crude, and those within an ion's own shell, which colour many such crystals, are missing.", "The onsets share the error of HSE06's gap. In our one test on a magnet of a 4d or 5d metal HSE06's gap was about 2 eV wider than the measured one, and in 44 magnetic insulators of 3d metals it missed by 0.7 eV on average.", "The remaining notes are on the crystal's structure and ground state.", "The gap in r²SCAN+U may be too narrow, but a U on Mo or W can also open a gap in a crystal that is really a metal.", "r²SCAN+U can choose the wrong magnetic order, or give one to a crystal that really has none."], "caution": "The crystal's structure or ground state is in some doubt; see the notes after the results.", "values": {"refractive_index_at_long_wavelengths": 1.47, "electronic_permittivity": 2.17, "refractive_index_at_589_nm": 1.48, "refractive_index_at_589_nm_by_polarisation": {"along a": 1.47, "along b": 1.48, "along c": 1.5}, "birefringence_at_long_wavelengths": 0.033, "birefringence_at_589_nm": 0.034, "abbe_number": 68, "onset_of_direct_absorption_at_1_per_μm_eV": 7.44, "onset_above_band_gap_eV": 2.88, "onset_of_direct_absorption_at_10_per_μm_eV": 8.21, "direct_absorption_at_589_nm_per_μm": 0, "efficiency_of_an_ideal_solar_cell_0.5_μm_thick_by_direct_absorption_percent": 0.0}, "structure": {"cell": {"a": 7.09, "b": 7.207, "c": 7.062}, "sites": [["Na", "2a", 0, 0, 0], ["Ca", "4l", 0, 0.5, 0.2437], ["Mo", "2d", 0, 0, 0.5], ["F", "4g", 0.3071, 0, 0], ["F", "4h", 0.2944, 0, 0.5], ["F", "8n", 0, 0.1891, 0.2804]], "relaxed_in": "r²SCAN+U (U = 2.7 eV on Mo)", "starting_structure": "a calculated one from the Alexandria database"}, "ground_state": {"method": "r²SCAN+U", "program": "dft", "energy_above_hull_meV_per_atom": 40, "magnetic_order": "ferromagnetic", "kind_of_order_is_decided_in_this_method": false}, "notes_on_the_results": {"notes": ["Every transition is moved up by 0.07 eV, which makes the least direct gap 4.93 eV, as in HSE06. The band gap in HSE06 is 4.57 eV, and without a phonon or the flip of a spin nothing is absorbed between the two.", "The transition across r²SCAN+U's least direct gap, at Γ, is forbidden or nearly so: its Kane energy 2|p|²/m is under 0.01 eV. The first transition at that point whose mean Kane energy is 1 eV or more lies 2.71 eV higher.", "Direct absorption that is under 1 per μm, but can still matter in a thick piece, begins at the least direct gap of 4.93 eV.", "The polarisations' onsets lie close together: their spread, from where one reaches 1 per μm to where all do, is 0.07 eV.", "Up to 12 eV, the mean ε₂, smoothed by 0.1 eV, has peaks of 2.5 at 9.7 eV and 2.4 at 10.4 eV.", "The remaining notes are on the crystal's structure and ground state.", "The crystal's relaxation moved far from the starting structure.", "The crystal's relaxation began in space group P2/m with 12 atoms in the primitive cell, and ended within 0.03 Å of the higher symmetry of space group Cmmm.", "The magnetic order is undecided, since the lowest states are too close to rank with confidence."]}, "run_times": {"this_property": ["HSE06 single point with band energies (12 atoms, 36 k-points, bands at 6 k-points, spin-polarised): 17 s on 16 vCPUs (AMD EPYC).", "PBEsol+U single point (12 atoms, 16 k-points, spin-polarised): 10 s on 4 vCPUs (Intel Xeon).", "HSE06 single point (12 atoms, 36 k-points, spin-polarised): 27 s on 16 vCPUs (Intel Xeon).", "r²SCAN+U single point with independent-particle optics (12 atoms, 240 k-points, 120-point k-mesh for the optics, 105 bands, k·p interpolation between the k-points, spin-polarised): 34 s on 16 vCPUs (AMD EPYC).", "r²SCAN+U single point with independent-particle optics (12 atoms, 240 k-points, 1 k-point for the optics, 39 empty bands, spin-polarised): 31 s on 16 vCPUs (Intel Xeon).", "Together these used 30 vCPU-minutes."]}}